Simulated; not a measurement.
{"formula": "WS2", "space_group": "P6_3/mmc", "property": "Seebeck coefficient against doping and temperature", "of": {"carriers": "holes"}, "method": {"name": "Boltzmann equation at a constant relaxation time, on HSE06's bands with spin–orbit coupling, as our own script fitted them to its levels and r²SCAN's", "program": "The DFT code and BoltzTraP2 26.3.1", "known_error": "In our only tests with gaps over 1 eV in r²SCAN, on three oxides and TiCoSb, whose gaps reach 2.2 eV, it fell short of all 14 measured coefficients, typically by a third. Our checks add no k-points between the lines that a note describes, so a value can occasionally be off by several times what they show, above all where many bands cross near an edge, as in a supercell."}, "notes": ["Each mass is that of one parabolic band with as many holes and the same conductivity or Seebeck coefficient.", "The values without an axis are for grains of all orientations side by side.", "While one sign of carrier conducts, the coefficient depends on how the relaxation time changes with energy, and not on its length. The second set of values has scattering in proportion to the density of states, which in doped crystals missed measurements by more, nearly always falling short, and sometimes had the wrong sign.", "Doping only moves the Fermi level in the static crystal's bands, which is crude at 10²¹ per cm³. Phonon drag and polarons are left out, and whether the crystal can be so doped or so heated isn't calculated.", "The remaining notes are on the crystal's structure and ground state.", "A crystal with this formula and space group has been made, but this one began from another, predicted structure, and needn't have the same arrangement of atoms.", "The gap in r²SCAN+rVV10 is typically 20 to 30% too narrow, by our tests."], "structure": {"cell": {"a": 3.173, "c": 12.623}, "sites": [["W", "2b", 0, 0, 0.25], ["S", "4f", "1/3", "2/3", 0.1263]], "relaxed_in": "r²SCAN+rVV10", "starting_structure": "a calculated one from the Open Quantum Materials Database"}, "values": {"net_doping_per_cm3": [1e+18, 1e+19, 1e+20, 1e+21], "seebeck_coefficient_microvolt_per_K": {"300 K": [436, 243, 85, 36], "600 K": [528, 332, 152, 63], "900 K": [588, 392, 206, 87]}, "seebeck_coefficient_with_scattering_by_density_of_states_microvolt_per_K": {"300 K": [391, 201, 57, 15], "600 K": [479, 284, 110, 16], "900 K": [530, 333, 148, 25]}, "seebeck_coefficient_by_axis_microvolt_per_K": {"a": {"300 K": [436, 243, 86, 41], "600 K": [528, 332, 153, 71], "900 K": [591, 394, 210, 95]}, "c": {"300 K": [435, 242, 83, 24], "600 K": [527, 331, 151, 42], "900 K": [583, 386, 198, 62]}}, "conductivity_over_relaxation_time_1e18_per_ohm_m_s": {"300 K": [0.044, 0.43, 4.3, 41], "600 K": [0.043, 0.43, 4.2, 40], "900 K": [0.042, 0.42, 4.2, 39]}, "conductivity_over_relaxation_time_by_axis_1e18_per_ohm_m_s": {"a": {"300 K": [0.043, 0.43, 4.3, 44], "600 K": [0.043, 0.43, 4.2, 44], "900 K": [0.042, 0.42, 4.2, 43]}, "c": {"300 K": [0.044, 0.43, 4.3, 33], "600 K": [0.043, 0.43, 4.2, 32], "900 K": [0.041, 0.41, 4.1, 31]}}, "undoped_seebeck_coefficient_microvolt_per_K": {"900 K": -106}, "undoped_seebeck_coefficient_with_scattering_by_density_of_states_microvolt_per_K": {"900 K": 739}, "undoped_seebeck_coefficient_by_axis_microvolt_per_K": {"a": {"900 K": -209}, "c": {"900 K": null}}, "undoped_conductivity_over_relaxation_time_1e18_per_ohm_m_s": {"900 K": 0.00063}, "undoped_conductivity_over_relaxation_time_by_axis_1e18_per_ohm_m_s": {"a": {"900 K": 0.0007}, "c": {"900 K": 0.00048}}, "undoped_carriers_of_each_sign_per_cm3": {"900 K": 7300000000000000.0}, "fermi_level_below_the_valence_band_top_eV": {"300 K": [-0.07, 0.0, 0.12, 0.47], "600 K": [-0.19, -0.06, 0.1, 0.46], "900 K": [-0.33, -0.15, 0.06, 0.44]}, "conductivity_mass_in_electron_masses": {"300 K": [0.65, 0.65, 0.66, 0.69], "600 K": [0.66, 0.66, 0.67, 0.71], "900 K": [0.67, 0.67, 0.68, 0.73]}, "seebeck_mass_in_electron_masses": {"300 K": [0.64, 0.64, 0.64, 1.2], "600 K": [0.65, 0.65, 0.67, 1.1], "900 K": [0.7, 0.7, 0.73, 1.0]}, "highest_power_factor_over_relaxation_time_1e10_W_per_m_K2_s": {"300 K": 5.5, "600 K": 16, "900 K": 29}, "doping_at_that_power_factor_per_cm3": {"300 K": 9e+20, "600 K": 1e+21, "900 K": 9e+20}, "seebeck_coefficient_at_that_power_factor_microvolt_per_K": {"300 K": 39, "600 K": 64, "900 K": 90}, "with_a_coefficient_of_at_least_100_microvolt_per_K": {"highest_power_factor_over_relaxation_time_1e10_W_per_m_K2_s": {"300 K": 3.4, "600 K": 11, "900 K": 28}, "doping_at_that_power_factor_per_cm3": {"300 K": 5e+19, "600 K": 3e+20, "900 K": 7e+20}, "seebeck_coefficient_at_that_power_factor_microvolt_per_K": {"300 K": 130, "600 K": 101, "900 K": 100}}, "gap_of_these_bands_eV": 1.6}, "ground_state": {"method": "r²SCAN+rVV10", "program": "dft", "energy_above_hull_meV_per_atom": 6, "magnetic_order": "none"}, "notes_on_the_results": {"notes": ["The bands are r²SCAN's, corrected by a fit to HSE06's own levels at 49 k-points. Near the edges the fit misses a point that is left out of it by about 6 meV, on average.", "The bands have a gap of 1.60 eV.", "The sums count the calculated bands' states within 1.2 eV of the band edges, with BoltzTraP2's limit on the Fermi function's argument (fd._FD_XMAX) set to 60. For the second set, our script finds the mean squared velocity at each energy in bins of 0.005 meV, on up to eight randomly shifted k-meshes.", "BoltzTraP2 interpolated the bands from 349 k-points that symmetry leaves distinct, and misses further points near the edges by about 1 meV. The crystal's lattice planes lie up to 12.6 Å apart, so each k-point near a band edge was put on a line of 12 across the zone, at right angles to those planes. As a check, the sums were repeated with lines of half as many, and with a Fourier series that is smoother from one line to the next, each time with other random shifts. That changes the given tables of Seebeck coefficients and conductivities by 5% or less, with a coefficient's size taken as at least 86 μV/K and at most 500. Any that it changes by over 5%, or doesn't give, is null, as is an axis's coefficient wherever its conductivity is. So is any mass or power factor that rests on one, or itself changes by over 10%, or whose best doping isn't settled.", "The undoped values hang on the gap, and the coefficient above all on the assumption that electrons and holes have the same relaxation time. At 900 K the two sets disagree even in its sign, so the bands alone don't settle it. At 900 K they hold only for a perfect crystal, since a real one's defects can outnumber so few carriers. At 300 and 600 K so few carriers cross the gap that they aren't given.", "The highest power factor is sought among the dopings of 10¹⁷ to 10²¹ per cm³ that give the coefficient the carriers' own sign, and leave the Fermi level within 0.5 eV of the gap. At 300, 600 and 900 K its coefficient is under 100 μV/K in size, so the carriers' own conduction of heat would leave a poor thermoelectric.", "The remaining notes are on the crystal's structure and ground state.", "The crystal lies 6 meV per atom above another structure of this formula, a measured one (COD 9012191) in space group P6_3/mmc too but with its atoms arranged differently."]}, "run_times": {"this_property": ["r²SCAN single point, 2 runs (6 atoms): 3 s (98 k-points) and 4 s (432 k-points) on 4 vCPUs (AMD EPYC).", "r²SCAN single point with band energies, 3 runs (6 atoms, 98 k-points): from 3 s (bands at 14 k-points) to 6 s (bands at 79 k-points) on 4 vCPUs (AMD EPYC), summing to 13 s.", "r²SCAN+SOC single point with band energies, 5 runs (6 atoms, 98 k-points): from 9 s (bands at 11 k-points) to 34 s (bands at 38 k-points) on 4 vCPUs, summing to 95 s.", "r²SCAN+SOC single point with band energies, 3 runs (6 atoms, 98 k-points): from 10 s (bands at 110 k-points) to 14 s (bands at 103 k-points) on 16 vCPUs, summing to 35 s.", "Gaussian-process model of a hybrid's correction to the bands, 3 runs: 2 s each on 4 vCPUs, summing to 6 s.", "HSE06+SOC single point with band energies, 2 runs (6 atoms, 98 k-points, light settings): 47 s (bands at 18 k-points) and 54 s (bands at 15 k-points) on 16 vCPUs (AMD EPYC).", "BoltzTraP2, band interpolation and Boltzmann transport, 3 runs (6 atoms, 6 bands): from 15 s to 15 s (both of those: 349 irreducible k-points) on 4 vCPUs (Intel Xeon), summing to 45 s.", "Together these used 47 vCPU-minutes."]}}